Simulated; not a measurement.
{"formula": "BaI2·2H2O", "space_group": "C2/c", "property": "band gap under pressure", "method": {"name": "r²SCAN, from cells of slightly less and more volume with the shape and atoms relaxed, at 0 K", "program": "dft", "known_error": "In our tests of r²SCAN on nine mostly stiff crystals without moments, the gap's dE/d ln V was on average 1.0 eV from the measured one and its dE/dP 7 meV per GPa, though a soft crystal's error per GPa can be many times that."}, "notes": ["The slopes leave out spin–orbit coupling, which can change them.", "The remaining notes are on the crystal's structure and ground state.", "The gap in r²SCAN is typically 20 to 30% too narrow, by our tests.", "With spin–orbit coupling a gap in r²SCAN is usually too narrow, so it needn't be nearer the real one than the gap without."], "values": {"gap_slope_with_pressure_meV_per_GPa": 169, "gap_slope_with_log_volume_eV": -4.01, "least_direct_gap_slope_with_log_volume_eV": -3.84, "hydrostatic_bulk_modulus_GPa": 23.7}, "structure": {"cell": {"a": 11.163, "b": 7.622, "c": 8.667, "beta": 112.94}, "sites": [["Ba", "4e", 0, 0.0969, 0.25], ["O", "8f", 0.0061, 0.2178, 0.9424], ["H", "8f", 0.0684, 0.2913, 0.6219], ["H", "8f", 0.0811, 0.2908, 0.9543], ["I", "8f", 0.2107, 0.4804, 0.3494]], "relaxed_in": "r²SCAN", "starting_structure": "a calculated one from the Materials Project"}, "ground_state": {"method": "r²SCAN", "program": "dft", "energy_above_hull_meV_per_atom": 0, "band_gap_eV": 4.45, "band_gap_with_spin_orbit_eV": 4.22, "magnetic_order": "none"}, "notes_on_the_results": {"notes": ["With 2% less and more volume (steps of 0.02 in ln V), and the shape and atoms relaxed, the pressure changes by +0.50 and −0.45 GPa, which is a bulk modulus of 23.7 GPa. Each 1% of volume changes a by 0.30%, b by 0.37% and c by 0.34%, and the angles too.", "The r²SCAN gap changes by +81 meV when squeezed and by −80 meV when stretched, so dE/d ln V is −4.01 eV and dE/dP is 169.3 meV per GPa.", "The least direct gap changes by +77 meV when squeezed and by −77 meV when stretched, so its dE/d ln V is −3.84 eV and its dE/dP is 162.2 meV per GPa."]}, "run_times": {"this_property": ["r²SCAN relaxation in a fixed cell, 9 runs (18 atoms, 147 k-points): from 14 s to 29 s (both of those: 2 steps) on 16 vCPUs (AMD EPYC), summing to 3.2 min.", "r²SCAN single point with band energies, 3 runs (18 atoms, 30 k-points, bands at 38 k-points): 8 s each on 16 vCPUs (AMD EPYC), summing to 24 s.", "Together these used 58 vCPU-minutes."]}}